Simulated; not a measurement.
{"formula": "BaLaB12", "space_group": "Fm-3m", "property": "Bader charges", "method": {"name": "r²SCAN, with Bader's analysis of the density", "program": "our DFT code", "known_error": "In our tests on over 100 crystals, our DFT code's and VASP's mean charges of an element differed by 0.01 e in the median, and by about 0.3 e at most, in perchlorates, where our DFT code's match a calculation with all the electrons."}, "notes": ["A Bader charge is not an oxidation state: in a salt it's usually smaller, and in an alloy it also counts how the atoms share the space.", "Our own script averages the atoms' charges, and gives any maximum of the density on a bond between two like atoms of a non-metal or metalloid to those atoms.", "Electrons between the atoms, as in an electride, count as an atom's unless the density has a maximum there."], "values": {"mean_charges_e": {"Ba": 1.36, "La": 1.82, "B": -0.27}, "mean_basin_volumes_Å3": {"Ba": 21.2, "La": 20.2, "B": 8.9}}, "structure": {"cell": {"a": 8.408}, "sites": [["Ba", "4a", 0, 0, 0], ["La", "4b", 0.5, 0.5, 0.5], ["B", "48g", 0.1012, 0.25, 0.25]], "relaxed_in": "r²SCAN", "starting_structure": "a calculated one from the Alexandria database"}, "ground_state": {"method": "r²SCAN", "program": "our DFT code", "energy_above_hull_meV_per_atom": 1, "magnetic_order": "none"}, "run_times": {"this_property": ["Our DFT code, r²SCAN single point with Bader charges (14 atoms, 9×9×9 k-mesh): 17 s on 4 vCPUs (AMD EPYC)."]}}